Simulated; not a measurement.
{"material": "amorphous Be₀.₅Si₀.₅O₁.₀₉N₀.₂₇ on Ge", "family": "amorphous insulators on silicon, germanium and other cubic channels", "design": {"channel": "Ge", "host": "Si", "guest": "Be", "share": 0.5, "nitrogen": 0.2}, "what": "one cell of amorphous Be₀.₅Si₀.₅O₁.₀₉N₀.₂₇", "formula": "Be28N16O60Si28", "method": "Quenched from the melt with the learned potential PET-MAD, which also gave the vibrations, and relaxed with its cell in r²SCAN (our DFT code). The gap with vibrations is from one snapshot, so its difference from the gap at rest is noisy. A gap is at Γ. It passes over one filled level for every 20 anions, and up to as many empty ones that are spread over fewer than ten atoms. The optical permittivity is from r²SCAN in VASP.", "check_against_measurements": {"summary": "This method failed its check, against internal photoemission from one group on 12 channels and photoemission from seven groups on silicon. Between channels, a change in the insulator's conduction edge over the channel's valence edge was 0.68 eV off (root mean square), where 0.5 was allowed and predicting no change gives 0.70. A change of insulator was 0.69 eV off for electrons, against 0.64, and 0.87 for holes, against 0.92. Without silica, both were about twice as far off as predicting no change. Against internal photoemission, the conduction edges of insulators other than silica lay 0.5 eV too low on silicon, on average, and 0.5 eV too high on germanium. Barriers for holes were 0.7 eV too high on average, and Al₂O₃'s and HfO₂'s on silicon 0.9 to 2.3 eV too high. Nine of the alloy channels weren't compared, SiGe among them. The channel's gap, which the barrier for electrons subtracts, is unchecked, as are the density, the permittivity and the bonds.", "properties": {}}, "caveats": ["By our own rule, a cell is partly crystallised if its cations' strongest Bragg peak is over half a perfect crystal's. Glassy ones have 0.15 to 0.4 of it, and some lie between.", "The hybrid's gaps of these glasses can miss those of real films by about 2 eV either way. Silica's is 9.9 eV against a measured 8.9 (Afanas'ev and Stesmans, 2000)."], "quench_ps": 14.4, "partly_crystallised": false, "density_g_cm3": 2.421, "optical_permittivity_zz": 2.616, "gap_ev": {"r2scan": 4.846, "hse06": 5.829, "dielectric_dependent_pbe0": 7.775, "dielectric_dependent_pbe0_with_vibrations": 7.66}, "cations": {"Be": {"anions_around": 3.429, "median_bond_angstrom": 1.619}, "Si": {"anions_around": 4.0, "median_bond_angstrom": 1.659}}, "largest_force_left_ev_angstrom": 0.06, "structure_from_learned_potential": {"lattice_angstrom": [[11.562, 0.0, 0.0], [0.0, 11.562, 0.0], [0.0, 0.0, 11.562]], "sites_fractional": [["Si", 0.5775, 0.0581, 0.2992], ["O", 0.0087, 0.5103, 0.37], ["Be", 0.7265, 0.9765, 0.4544], ["O", 0.9086, 0.288, 0.8159], ["O", 0.6943, 0.6626, 0.6433], ["O", 0.1585, 0.6914, 0.222], ["Be", 0.6251, 0.8893, 0.8468], ["O", 0.1461, 0.3839, 0.492], ["O", 0.6256, 0.5568, 0.4579], ["Be", 0.2249, 0.86, 0.6046], ["Si", 0.2289, 0.6023, 0.144], ["O", 0.8704, 0.2584, 0.1619], ["Be", 0.5851, 0.8347, 0.4257], ["Si", 0.9113, 0.5741, 0.2846], ["Si", 0.5331, 0.0778, 0.976], ["Be", 0.4466, 0.8399, 0.9682], ["Be", 0.759, 0.0098, 0.2219], ["O", 0.906, 0.9646, 0.7138], ["N", 0.6535, 0.337, 0.2112], ["Si", 0.2184, 0.0214, 0.4053], ["O", 0.8317, 0.472, 0.7273], ["Be", 0.9677, 0.1837, 0.8802], ["Be", 0.5015, 0.6713, 0.1193], ["Be", 0.6082, 0.8912, 0.0876], ["Be", 0.4675, 0.5105, 0.1587], ["O", 0.5385, 0.1801, 0.0711], ["O", 0.0977, 0.8325, 0.6601], ["Be", 0.3742, 0.193, 0.3582], ["N", 0.4889, 0.1734, 0.2875], ["O", 0.7974, 0.8047, 0.1396], ["O", 0.0635, 0.3049, 0.2779], ["Be", 0.1489, 0.2822, 0.3807], ["O", 0.6831, 0.7492, 0.3395], ["O", 0.2615, 0.4868, 0.6589], ["O", 0.0213, 0.8795, 0.1494], ["N", 0.3547, 0.6419, 0.8032], ["N", 0.302, 0.8189, 0.9105], ["N", 0.2537, 0.2449, 0.6886], ["O", 0.6872, 0.5822, 0.8597], ["Si", 0.8088, 0.7996, 0.2837], ["Be", 0.7681, 0.5925, 0.7554], ["Si", 0.7962, 0.0124, 0.9823], ["Si", 0.3976, 0.23, 0.6402], ["O", 0.8367, 0.1264, 0.9081], ["O", 0.3394, 0.8344, 0.6606], ["Si", 0.0455, 0.6079, 0.9431], ["Si", 0.2418, 0.6785, 0.8872], ["Be", 0.466, 0.0414, 0.4978], ["N", 0.8899, 0.7282, 0.7207], ["O", 0.8008, 0.9324, 0.3295], ["O", 0.4235, 0.3727, 0.1706], ["N", 0.9304, 0.7198, 0.301], ["O", 0.3481, 0.073, 0.4169], ["O", 0.8295, 0.2713, 0.3765], ["O", 0.9837, 0.9953, 0.5246], ["Be", 0.0575, 0.4364, 0.2536], ["Si", 0.0321, 0.7091, 0.6886], ["O", 0.7438, 0.3151, 0.5722], ["O", 0.2019, 0.9786, 0.0472], ["O", 0.368, 0.6096, 0.1419], ["O", 0.0602, 0.1255, 0.1285], ["Si", 0.5737, 0.6337, 0.5631], ["N", 0.9631, 0.4896, 0.9305], ["Si", 0.7666, 0.2529, 0.2536], ["N", 0.5763, 0.978, 0.4238], ["Si", 0.5616, 0.2869, 0.8259], ["Be", 0.1428, 0.1938, 0.0229], ["Si", 0.5302, 0.2669, 0.183], ["O", 0.2755, 0.2757, 0.3136], ["Si", 0.8192, 0.2233, 0.5066], ["Si", 0.9477, 0.4228, 0.801], ["N", 0.0994, 0.1815, 0.8944], ["O", 0.4224, 0.9865, 0.9918], ["Be", 0.7532, 0.3683, 0.6858], ["O", 0.6101, 0.9663, 0.1959], ["O", 0.8255, 0.0327, 0.1148], ["N", 0.1068, 0.6535, 0.8101], ["O", 0.0701, 0.6047, 0.5935], ["O", 0.5211, 0.7925, 0.0694], ["N", 0.6466, 0.9773, 0.9654], ["O", 0.5353, 0.7574, 0.5141], ["N", 0.183, 0.607, 0.0036], ["Si", 0.3846, 0.7849, 0.7794], ["O", 0.5055, 0.8338, 0.8365], ["Be", 0.8588, 0.985, 0.5872], ["Be", 0.8651, 0.873, 0.8033], ["Be", 0.7947, 0.228, 0.8386], ["Si", 0.9141, 0.8245, 0.0556], ["O", 0.2371, 0.2673, 0.0804], ["N", 0.7704, 0.5408, 0.2753], ["O", 0.9645, 0.5029, 0.1679], ["O", 0.7797, 0.0866, 0.521], ["O", 0.9543, 0.2246, 0.5548], ["Be", 0.7206, 0.4533, 0.1773], ["Si", 0.284, 0.9678, 0.9325], ["O", 0.4851, 0.5611, 0.6341], ["Be", 0.0675, 0.5056, 0.4909], ["O", 0.0986, 0.0826, 0.6742], ["N", 0.2796, 0.0445, 0.8169], ["Be", 0.3743, 0.554, 0.6992], ["O", 0.2068, 0.9165, 0.4887], ["N", 0.8801, 0.8999, 0.9399], ["O", 0.4627, 0.115, 0.6043], ["Be", 0.892, 0.4797, 0.0492], ["Si", 0.7691, 0.7843, 0.6557], ["O", 0.1388, 0.1428, 0.4445], ["O", 0.7557, 0.4717, 0.0474], ["Be", 0.0505, 0.761, 0.239], ["O", 0.2045, 0.4662, 0.2008], ["O", 0.5309, 0.1546, 0.8599], ["Si", 0.6528, 0.6038, 0.3305], ["O", 0.5462, 0.5574, 0.0488], ["O", 0.7215, 0.8584, 0.7665], ["O", 0.6949, 0.285, 0.7803], ["Si", 0.1857, 0.1458, 0.7814], ["O", 0.9699, 0.702, 0.0183], ["Si", 0.2779, 0.3405, 0.1869], ["Si", 0.1114, 0.9963, 0.1501], ["O", 0.3642, 0.3163, 0.5279], ["Si", 0.0428, 0.1188, 0.5487], ["O", 0.7736, 0.8725, 0.5461], ["Be", 0.028, 0.9526, 0.6605], ["O", 0.1734, 0.9914, 0.2757], ["O", 0.5701, 0.3846, 0.9248], ["Be", 0.9934, 0.2261, 0.196], ["Be", 0.1363, 0.531, 0.703], ["O", 0.4755, 0.3159, 0.7225], ["O", 0.7084, 0.1237, 0.2819], ["O", 0.5411, 0.598, 0.2475], ["Si", 0.6415, 0.5036, 0.9618], ["O", 0.0622, 0.4251, 0.726], ["Si", 0.2438, 0.3613, 0.5946]]}, "structure_after_r2scan": {"lattice_angstrom": [[11.554, 0.022, -0.074], [0.022, 11.342, -0.173], [-0.074, -0.173, 11.635]], "sites_fractional": [["Si", 0.5757, 0.0626, 0.3042], ["O", 0.0139, 0.5142, 0.3673], ["Be", 0.7264, 0.9796, 0.4541], ["O", 0.9069, 0.2783, 0.8022], ["O", 0.6915, 0.6624, 0.6449], ["O", 0.1615, 0.6969, 0.2211], ["Be", 0.6246, 0.889, 0.8486], ["O", 0.1447, 0.3801, 0.4891], ["O", 0.6292, 0.5549, 0.4551], ["Be", 0.2235, 0.8565, 0.6027], ["Si", 0.2302, 0.6039, 0.1426], ["O", 0.8662, 0.2647, 0.163], ["Be", 0.5887, 0.8343, 0.4248], ["Si", 0.9152, 0.5774, 0.2832], ["Si", 0.532, 0.0805, 0.979], ["Be", 0.4462, 0.8393, 0.9672], ["Be", 0.7554, 0.0128, 0.2246], ["O", 0.9058, 0.9701, 0.7163], ["N", 0.6525, 0.343, 0.2147], ["Si", 0.221, 0.0185, 0.4047], ["O", 0.8284, 0.4704, 0.7322], ["Be", 0.9647, 0.1809, 0.878], ["Be", 0.5008, 0.6728, 0.1187], ["Be", 0.6065, 0.8938, 0.0888], ["Be", 0.4687, 0.5121, 0.1618], ["O", 0.5342, 0.1821, 0.0779], ["O", 0.0974, 0.8324, 0.6606], ["Be", 0.3754, 0.207, 0.3779], ["N", 0.4879, 0.1813, 0.2981], ["O", 0.7981, 0.8027, 0.1395], ["O", 0.064, 0.3056, 0.2739], ["Be", 0.1472, 0.2814, 0.3767], ["O", 0.6868, 0.7516, 0.3408], ["O", 0.2615, 0.4833, 0.6534], ["O", 0.0209, 0.88, 0.1476], ["N", 0.3559, 0.6352, 0.8038], ["N", 0.3029, 0.8181, 0.9095], ["N", 0.2523, 0.2423, 0.6868], ["O", 0.6886, 0.5914, 0.8648], ["Si", 0.811, 0.8019, 0.2831], ["Be", 0.7678, 0.595, 0.7597], ["Si", 0.7946, 0.0155, 0.9874], ["Si", 0.3943, 0.2198, 0.6425], ["O", 0.8332, 0.1306, 0.9146], ["O", 0.3366, 0.8257, 0.6607], ["Si", 0.047, 0.6036, 0.9411], ["Si", 0.2432, 0.6748, 0.8869], ["Be", 0.4651, 0.0347, 0.4977], ["N", 0.8889, 0.7297, 0.7209], ["O", 0.8014, 0.9375, 0.3306], ["O", 0.4219, 0.3756, 0.1758], ["N", 0.9348, 0.7253, 0.3022], ["O", 0.3496, 0.0725, 0.4183], ["O", 0.8368, 0.2744, 0.377], ["O", 0.9816, 0.9916, 0.5256], ["Be", 0.0616, 0.439, 0.2501], ["Si", 0.031, 0.7086, 0.6896], ["O", 0.7437, 0.3234, 0.5667], ["O", 0.2024, 0.9802, 0.0469], ["O", 0.3691, 0.6117, 0.1417], ["O", 0.0567, 0.125, 0.1264], ["Si", 0.5731, 0.6329, 0.5597], ["N", 0.9663, 0.4813, 0.9294], ["Si", 0.766, 0.2585, 0.2569], ["N", 0.5776, 0.9794, 0.4241], ["Si", 0.5621, 0.2844, 0.8215], ["Be", 0.1419, 0.1911, 0.0234], ["Si", 0.5289, 0.2698, 0.1922], ["O", 0.2744, 0.2789, 0.3159], ["Si", 0.8219, 0.228, 0.5053], ["Si", 0.9478, 0.4165, 0.7978], ["N", 0.0967, 0.1835, 0.8951], ["O", 0.422, 0.9884, 0.9925], ["Be", 0.7503, 0.3661, 0.6853], ["O", 0.6099, 0.9688, 0.1987], ["O", 0.823, 0.0356, 0.1198], ["N", 0.1065, 0.6505, 0.8095], ["O", 0.0685, 0.6018, 0.5934], ["O", 0.5201, 0.7934, 0.0682], ["N", 0.6455, 0.9784, 0.9691], ["O", 0.536, 0.7582, 0.5111], ["N", 0.1848, 0.6057, 0.0021], ["Si", 0.384, 0.7802, 0.7793], ["O", 0.5053, 0.8319, 0.8362], ["Be", 0.8578, 0.987, 0.589], ["Be", 0.8652, 0.8774, 0.8042], ["Be", 0.793, 0.2202, 0.8297], ["Si", 0.9124, 0.8234, 0.0548], ["O", 0.2401, 0.2606, 0.0825], ["N", 0.7748, 0.5428, 0.2736], ["O", 0.9679, 0.5049, 0.1656], ["O", 0.7806, 0.0905, 0.5229], ["O", 0.9567, 0.2271, 0.5549], ["Be", 0.7232, 0.4548, 0.1733], ["Si", 0.2843, 0.9698, 0.9335], ["O", 0.4828, 0.5597, 0.6261], ["Be", 0.068, 0.5047, 0.4887], ["O", 0.0988, 0.0826, 0.6732], ["N", 0.2788, 0.047, 0.8201], ["Be", 0.3755, 0.5494, 0.6954], ["O", 0.2086, 0.9129, 0.4869], ["N", 0.8786, 0.9012, 0.9418], ["O", 0.461, 0.1017, 0.611], ["Be", 0.8951, 0.4782, 0.0475], ["Si", 0.7674, 0.786, 0.6555], ["O", 0.1375, 0.1396, 0.4441], ["O", 0.7586, 0.4721, 0.0453], ["Be", 0.0527, 0.7659, 0.2397], ["O", 0.2047, 0.4676, 0.1994], ["O", 0.5297, 0.1549, 0.8636], ["Si", 0.6564, 0.6037, 0.3305], ["O", 0.5481, 0.5567, 0.0506], ["O", 0.7204, 0.8645, 0.7657], ["O", 0.6922, 0.275, 0.7699], ["Si", 0.1834, 0.1475, 0.783], ["O", 0.9686, 0.6987, 0.0154], ["Si", 0.2783, 0.339, 0.1896], ["Si", 0.112, 0.9963, 0.1491], ["O", 0.3619, 0.2981, 0.5226], ["Si", 0.0433, 0.1172, 0.5477], ["O", 0.7724, 0.8729, 0.5469], ["Be", 0.0266, 0.9538, 0.6612], ["O", 0.1756, 0.9887, 0.2738], ["O", 0.5766, 0.3869, 0.9177], ["Be", 0.9891, 0.2274, 0.1937], ["Be", 0.1354, 0.5272, 0.7004], ["O", 0.4724, 0.3133, 0.7209], ["O", 0.7067, 0.1292, 0.2868], ["O", 0.5429, 0.6001, 0.2489], ["Si", 0.6446, 0.5078, 0.9618], ["O", 0.0603, 0.4209, 0.7219], ["Si", 0.2422, 0.3542, 0.5903]]}, "run_times": ["r²SCAN and HSE06 on the channel's crystal in our DFT code (8 atoms): 44 s on 16 vCPUs (Intel Xeon).", "melt, quench and vibrations of the glass with PET-MAD, 6 runs (132 atoms): 3,693 to 4,147 s each on 4 vCPUs (AMD EPYC).", "r²SCAN relaxation of the glass in our DFT code, 6 runs (132 atoms): 195 to 330 s each on 16 vCPUs (AMD EPYC, Intel Xeon).", "levels of the glass in our DFT code, once with HSE06 and twice with dielectric-dependent PBE0, 6 runs (132 atoms): 140 to 276 s each on 16 vCPUs (AMD EPYC, Intel Xeon).", "melt and quench of the insulator on the channel with PET-MAD, 10 runs (268 atoms): 1,279 to 1,551 s each on 16 vCPUs (AMD EPYC).", "r²SCAN relaxation of the stack in our DFT code, 10 runs (268 atoms): 266 to 785 s each on 16 vCPUs (AMD EPYC, Intel Xeon)."]}